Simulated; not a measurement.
{"material": "amorphous Mg₀.₆La₀.₄O₁.₂ on monolayer MoS₂", "family": "amorphous insulators on monolayer channels", "design": {"channel": "MoS2", "host": "Mg", "guest": "La", "share": 0.4, "nitrogen": 0}, "what": "one periodic stack of amorphous Mg₀.₆La₀.₄O₁.₂ and monolayer MoS₂, with two interfaces", "formula": "La22Mg33Mo12H8O70S24", "method": "A stack is periodic, with one perfect trigonal prismatic sheet of 12 formula units between the two faces of a film of the insulator. The film was melted and quenched alone by the learned potential PET-MAD, with every mass set to 25 u, and four hydrogens on each face, which extra anions balance (two H₂O in an oxide). Restraints kept it within 21 Å, the anions apart, and each hydrogen on an anion near its face. That potential, with D3's dispersion, laid the sheet on the film and set the stack's height. Then r²SCAN+rVV10 relaxed its atoms for up to about eight steps at Γ, and r²SCAN at one other k-point lined up the sheet and the film's middle by the potentials at their atoms. The insulator's edges are medians over 6 cells of the glass alone, which PET-MAD quenched and r²SCAN relaxed. They are from PBE0 with 1/ε∞ of exact exchange, in one snapshot of PET-MAD's zero-point and 300 K vibrations. The sheet is cut from the 2H crystal, as r²SCAN+rVV10 relaxes that. Its edges are the free sheet's in HSE06, each moved as spin–orbit coupling moves r²SCAN's. The code is our DFT code, but for the crystal, the spin–orbit shifts and the glass's ε∞, which are VASP's.", "check_against_measurements": {"summary": "This method failed its check, against 20 barriers for holes by photoemission on MoS₂ and WS₂ of one or more layers. A change of insulator was 1.31 eV off (root mean square), where 0.5 was allowed and predicting no change gives 1.28. The values were 1.0 eV off, and the worst, one each of TiO₂ and ZnO, 2.5 eV. Three changes of channel on silica were 0.95 eV off, against 0.57. Six conduction edges by internal photoemission were from 0.4 eV too low to 1.4 eV too high. These figures are from before hydrogen was tethered to the anions in the melt. The channel's gap, which the barrier for electrons subtracts, is unchecked, as are the density, the permittivity and the bonds.", "properties": {}}, "caveats": ["The barriers rest on the dipoles of the film's faces, which the potential and the assumed amount of hydrogen set, and the standard errors leave that out. The potential feels no long-range field, and nothing keeps a film unpolarised. So a stack's barriers are for the film's middle, between faces whose own can differ by 2 eV. An insulator that is grown on a sheet may meet it quite differently, and its screening of the sheet's gap isn't included.", "A stack has a gap if r²SCAN gives it over 0.3 eV at its one k-point. The others are averaged in, and the mean is unsound if they are the majority.", "By our own rule, a cell is partly crystallised if its cations' strongest Bragg peak is over half a perfect crystal's. Glassy ones have 0.15 to 0.4 of it, and some lie between.", "The hybrid's gaps of these glasses can miss those of real films by about 2 eV either way. Silica's is 9.9 eV against a measured 8.9 (Afanas'ev and Stesmans, 2000).", "The quick quench leaves defects in some films, such as molecules of water, or silicon with under four anions."], "this_stack": {"electron_barrier_ev": 2.713, "hole_barrier_ev": 0.591, "r2scan_gap_at_one_k_point_ev": 1.249}, "mean_of_all_stacks": {"electron_barrier_ev": 3.399, "hole_barrier_ev": -0.094, "percent_with_a_gap": 87.5}, "partly_crystallised": false, "strongest_bragg_peak_of_the_cations": 0.209, "closest_pair_across_without_hydrogen": {"atoms": "S–O", "angstrom": 2.81}, "hydrogens_on_no_anion": 0, "oxygens_with_two_or_more_hydrogens": 0, "quench_ps": 15.3, "structure_from_learned_potential": {"lattice_angstrom": [[11.0, 0.0, 0.0], [-5.5, 9.526, 0.0], [0.0, 0.0, 26.284]], "sites_fractional": [["Mo", 0.176, 0.6608, 0.0621], ["S", 0.8441, 0.3286, 0.0014], ["S", 0.842, 0.3276, 0.1199], ["Mo", 0.3422, 0.9953, 0.061], ["S", 0.0121, 0.6624, 0.0035], ["S", 0.0058, 0.6591, 0.1204], ["Mo", 0.1758, 0.162, 0.061], ["S", 0.8436, 0.8286, 0.0018], ["S", 0.842, 0.8284, 0.1204], ["Mo", 0.3413, 0.4935, 0.061], ["S", 0.0096, 0.1616, 0.0017], ["S", 0.0092, 0.1614, 0.1201], ["Mo", 0.5094, 0.8283, 0.0612], ["S", 0.1754, 0.4949, 0.0023], ["S", 0.1747, 0.4932, 0.1209], ["Mo", 0.5091, 0.33, 0.0603], ["S", 0.1758, 0.9946, 0.0022], ["S", 0.1762, 0.9963, 0.1206], ["Mo", 0.6764, 0.6617, 0.0606], ["S", 0.3417, 0.3282, 0.0013], ["S", 0.3429, 0.3281, 0.1198], ["Mo", 0.8436, 0.9947, 0.0608], ["S", 0.5081, 0.6614, 0.0019], ["S", 0.5082, 0.6603, 0.119], ["Mo", 0.6772, 0.1618, 0.0603], ["S", 0.3423, 0.8273, 0.0025], ["S", 0.3425, 0.8302, 0.1203], ["Mo", 0.8413, 0.4935, 0.0608], ["S", 0.5093, 0.1617, 0.0015], ["S", 0.5102, 0.1651, 0.1187], ["Mo", 0.0089, 0.8284, 0.0617], ["S", 0.6759, 0.4954, 0.0013], ["S", 0.6751, 0.4949, 0.1199], ["Mo", 0.0088, 0.3273, 0.0611], ["S", 0.6762, 0.9937, 0.0016], ["S", 0.6776, 0.995, 0.1198], ["O", 0.7744, 0.0161, 0.3668], ["O", 0.4117, 0.3003, 0.3928], ["Mg", 0.1085, 0.8066, 0.8799], ["O", 0.9406, 0.0217, 0.4924], ["La", 0.9685, 0.2802, 0.6389], ["O", 0.4567, 0.3019, 0.8301], ["Mg", 0.0034, 0.0329, 0.8415], ["Mg", 0.7853, 0.3015, 0.4755], ["La", 0.5989, 0.0747, 0.3325], ["La", 0.4197, 0.8427, 0.8222], ["Mg", 0.069, 0.6586, 0.6366], ["O", 0.4354, 0.3019, 0.5612], ["La", 0.652, 0.6765, 0.6456], ["Mg", 0.8855, 0.4544, 0.2965], ["O", 0.6536, 0.0256, 0.7782], ["O", 0.3339, 0.0569, 0.6919], ["O", 0.3525, 0.4647, 0.4916], ["O", 0.0458, 0.006, 0.3979], ["O", 0.6013, 0.4496, 0.6554], ["O", 0.9179, 0.6507, 0.8984], ["O", 0.5764, 0.1159, 0.4823], ["O", 0.0438, 0.7288, 0.8095], ["O", 0.8739, 0.8914, 0.5943], ["Mg", 0.9415, 0.8195, 0.3641], ["O", 0.8889, 0.8675, 0.2964], ["Mg", 0.6429, 0.8142, 0.3661], ["Mg", 0.0396, 0.4794, 0.4228], ["O", 0.9645, 0.5056, 0.4869], ["Mg", 0.565, 0.8739, 0.2387], ["Mg", 0.4056, 0.1866, 0.7642], ["O", 0.5616, 0.7377, 0.8257], ["La", 0.7374, 0.8725, 0.7623], ["Mg", 0.4731, 0.492, 0.5486], ["O", 0.0814, 0.2671, 0.5584], ["O", 0.0749, 0.6508, 0.7103], ["O", 0.5647, 0.757, 0.4342], ["La", 0.4391, 0.8663, 0.4607], ["O", 0.8295, 0.7005, 0.4193], ["La", 0.1231, 0.887, 0.7435], ["O", 0.4342, 0.5971, 0.6001], ["Mg", 0.8509, 0.5963, 0.4775], ["Mg", 0.4364, 0.638, 0.2862], ["O", 0.5161, 0.015, 0.219], ["Mg", 0.6586, 0.3559, 0.8141], ["La", 0.3634, 0.1052, 0.8826], ["Mg", 0.3332, 0.9521, 0.6314], ["La", 0.3848, 0.5181, 0.4074], ["O", 0.873, 0.5843, 0.6219], ["La", 0.7304, 0.8085, 0.503], ["O", 0.7921, 0.036, 0.6805], ["O", 0.1175, 0.7587, 0.2251], ["O", 0.3094, 0.8715, 0.8894], ["O", 0.0239, 0.0369, 0.7663], ["O", 0.7568, 0.0476, 0.2568], ["La", 0.6998, 0.3792, 0.5866], ["Mg", 0.0018, 0.7772, 0.2723], ["O", 0.2264, 0.0135, 0.4974], ["O", 0.6987, 0.5466, 0.7919], ["La", 0.6734, 0.4725, 0.3723], ["O", 0.656, 0.2114, 0.8629], ["O", 0.1171, 0.848, 0.3351], ["O", 0.5161, 0.1117, 0.6057], ["Mg", 0.1275, 0.2137, 0.7292], ["O", 0.6008, 0.268, 0.7436], ["O", 0.1252, 0.5262, 0.6139], ["Mg", 0.0406, 0.9283, 0.4623], ["O", 0.1342, 0.0003, 0.8776], ["O", 0.8358, 0.8418, 0.8427], ["O", 0.6887, 0.6044, 0.5474], ["Mg", 0.0636, 0.5676, 0.782], ["O", 0.5933, 0.7037, 0.2334], ["Mg", 0.9129, 0.7417, 0.5814], ["O", 0.8058, 0.2386, 0.5468], ["O", 0.532, 0.6633, 0.7182], ["Mg", 0.7957, 0.2042, 0.8135], ["Mg", 0.0932, 0.3893, 0.3122], ["O", 0.5859, 0.6225, 0.3369], ["Mg", 0.7227, 0.6878, 0.2801], ["O", 0.9466, 0.2736, 0.4434], ["Mg", 0.3133, 0.89, 0.2262], ["O", 0.0226, 0.5063, 0.3527], ["La", 0.44, 0.2226, 0.4767], ["O", 0.2459, 0.6276, 0.4281], ["Mg", 0.9199, 0.9673, 0.6646], ["O", 0.5932, 0.8892, 0.5401], ["Mg", 0.9563, 0.1285, 0.4012], ["O", 0.1069, 0.1346, 0.6536], ["La", 0.7973, 0.4901, 0.7147], ["O", 0.9286, 0.1622, 0.8508], ["Mg", 0.8902, 0.0428, 0.3038], ["O", 0.8314, 0.5994, 0.2961], ["O", 0.3424, 0.7221, 0.2413], ["O", 0.016, 0.4322, 0.2529], ["La", 0.2422, 0.7307, 0.3418], ["O", 0.1367, 0.8504, 0.604], ["O", 0.4006, 0.8284, 0.6528], ["O", 0.1038, 0.369, 0.7085], ["O", 0.0633, 0.2026, 0.3314], ["La", 0.2855, 0.6, 0.6937], ["O", 0.3322, 0.3069, 0.7348], ["Mg", 0.4345, 0.7721, 0.5862], ["La", 0.379, 0.2619, 0.6533], ["O", 0.8546, 0.7898, 0.7016], ["Mg", 0.1453, 0.5985, 0.2178], ["O", 0.3314, 0.0022, 0.7953], ["O", 0.3486, 0.0529, 0.2775], ["O", 0.7782, 0.3088, 0.659], ["O", 0.2674, 0.6266, 0.7825], ["O", 0.5201, 0.8338, 0.3154], ["Mg", 0.6185, 0.0752, 0.5521], ["La", 0.4684, 0.5136, 0.7937], ["O", 0.7075, 0.3112, 0.3294], ["La", 0.1022, 0.0725, 0.5658], ["O", 0.9757, 0.7762, 0.5118], ["Mg", 0.1688, 0.8305, 0.5315], ["O", 0.8683, 0.4023, 0.7887], ["O", 0.6844, 0.4056, 0.4594], ["La", 0.2309, 0.1085, 0.3443], ["O", 0.2971, 0.761, 0.5343], ["La", 0.6061, 0.0896, 0.6956], ["La", 0.1743, 0.5081, 0.5293], ["Mg", 0.9297, 0.1868, 0.51], ["O", 0.4002, 0.9541, 0.3856], ["Mg", 0.8535, 0.6725, 0.8333], ["O", 0.2849, 0.5216, 0.3296], ["H", 0.7894, 0.1208, 0.2317], ["H", 0.5729, 0.6677, 0.1991], ["H", 0.5655, 0.0824, 0.1927], ["H", 0.4197, 0.1238, 0.2559], ["H", 0.9406, 0.1971, 0.885], ["H", 0.8694, 0.6349, 0.93], ["H", 0.7422, 0.8097, 0.8566], ["H", 0.6976, 0.241, 0.8961]]}, "structure_after_r2scan": {"lattice_angstrom": [[11.0, 0.0, 0.0], [-5.5, 9.526, 0.0], [0.0, 0.0, 26.284]], "sites_fractional": [["Mo", 0.1892, 0.6183, 0.057], ["S", 0.8566, 0.2845, 0.9965], ["S", 0.8547, 0.2849, 0.1157], ["Mo", 0.3553, 0.9502, 0.057], ["S", 0.0245, 0.6189, 0.9974], ["S", 0.0202, 0.6145, 0.1164], ["Mo", 0.1884, 0.1171, 0.0572], ["S", 0.8564, 0.7865, 0.9996], ["S", 0.8559, 0.7844, 0.1173], ["Mo", 0.355, 0.4512, 0.0567], ["S", 0.0213, 0.1167, 0.9978], ["S", 0.0229, 0.119, 0.1169], ["Mo", 0.5221, 0.7855, 0.0575], ["S", 0.1887, 0.4516, 0.9974], ["S", 0.1887, 0.4512, 0.1166], ["Mo", 0.5223, 0.2866, 0.0554], ["S", 0.1886, 0.9498, 0.9983], ["S", 0.1896, 0.951, 0.1171], ["Mo", 0.6893, 0.6182, 0.0573], ["S", 0.3528, 0.284, 0.9967], ["S", 0.3567, 0.2849, 0.1158], ["Mo", 0.8555, 0.9522, 0.0579], ["S", 0.5225, 0.619, 0.9978], ["S", 0.5216, 0.6172, 0.116], ["Mo", 0.6897, 0.1183, 0.056], ["S", 0.3561, 0.7845, 0.9973], ["S", 0.3545, 0.7843, 0.1168], ["Mo", 0.8556, 0.4513, 0.0557], ["S", 0.5213, 0.1172, 0.9967], ["S", 0.5236, 0.122, 0.1139], ["Mo", 0.0229, 0.7836, 0.058], ["S", 0.6897, 0.4539, 0.9964], ["S", 0.6889, 0.4503, 0.1158], ["Mo", 0.0219, 0.2845, 0.0569], ["S", 0.6894, 0.9502, 0.9974], ["S", 0.6887, 0.9536, 0.1167], ["O", 0.7849, 0.0051, 0.3766], ["O", 0.4142, 0.3091, 0.3964], ["Mg", 0.1162, 0.8295, 0.8794], ["O", 0.9488, 0.0409, 0.4871], ["La", 0.9677, 0.2934, 0.6412], ["O", 0.461, 0.3195, 0.8318], ["Mg", 0.0033, 0.0467, 0.8438], ["Mg", 0.7853, 0.3154, 0.475], ["La", 0.6254, 0.0898, 0.3635], ["La", 0.4236, 0.8563, 0.824], ["Mg", 0.0704, 0.6723, 0.6377], ["O", 0.3859, 0.2908, 0.5619], ["La", 0.6486, 0.6917, 0.6429], ["Mg", 0.8707, 0.4518, 0.2967], ["O", 0.653, 0.0383, 0.778], ["O", 0.3356, 0.0667, 0.6941], ["O", 0.3256, 0.4635, 0.4931], ["O", 0.0583, 0.0056, 0.3963], ["O", 0.6031, 0.4663, 0.6539], ["O", 0.9246, 0.6833, 0.9033], ["O", 0.5853, 0.1192, 0.4727], ["O", 0.0466, 0.7442, 0.8109], ["O", 0.8649, 0.9044, 0.5918], ["Mg", 0.944, 0.8269, 0.3611], ["O", 0.8759, 0.8685, 0.2949], ["Mg", 0.6449, 0.8076, 0.372], ["Mg", 0.0315, 0.4849, 0.4219], ["O", 0.9581, 0.5166, 0.4857], ["Mg", 0.5621, 0.9028, 0.254], ["Mg", 0.4048, 0.2, 0.7664], ["O", 0.5648, 0.7533, 0.8285], ["La", 0.7435, 0.8873, 0.7612], ["Mg", 0.4514, 0.4922, 0.5493], ["O", 0.0662, 0.2769, 0.5596], ["O", 0.0705, 0.6643, 0.7113], ["O", 0.5528, 0.7525, 0.4383], ["La", 0.4249, 0.8608, 0.4629], ["O", 0.8243, 0.7048, 0.4155], ["La", 0.1213, 0.9, 0.7432], ["O", 0.4252, 0.6043, 0.6022], ["Mg", 0.8434, 0.6062, 0.477], ["Mg", 0.4298, 0.6512, 0.2924], ["O", 0.4928, 0.9915, 0.2085], ["Mg", 0.6613, 0.3715, 0.8136], ["La", 0.3699, 0.1244, 0.8833], ["Mg", 0.3332, 0.968, 0.6312], ["La", 0.3718, 0.5168, 0.4102], ["O", 0.8757, 0.6008, 0.6197], ["La", 0.7307, 0.8203, 0.5064], ["O", 0.7945, 0.0507, 0.6818], ["O", 0.1013, 0.7649, 0.2138], ["O", 0.3133, 0.8861, 0.894], ["O", 0.0244, 0.0481, 0.7684], ["O", 0.7465, 0.076, 0.2723], ["La", 0.7037, 0.3971, 0.5861], ["Mg", 0.987, 0.7774, 0.2657], ["O", 0.2283, 0.0173, 0.4966], ["O", 0.7016, 0.5649, 0.7924], ["La", 0.6669, 0.4791, 0.3726], ["O", 0.656, 0.2237, 0.863], ["O", 0.113, 0.85, 0.3251], ["O", 0.5111, 0.1272, 0.6015], ["Mg", 0.1259, 0.2257, 0.7307], ["O", 0.5983, 0.283, 0.7433], ["O", 0.1233, 0.5385, 0.6157], ["Mg", 0.0416, 0.9362, 0.4628], ["O", 0.1366, 0.021, 0.8827], ["O", 0.8353, 0.8556, 0.8449], ["O", 0.6658, 0.6041, 0.5452], ["Mg", 0.065, 0.5819, 0.7825], ["O", 0.5805, 0.7287, 0.2371], ["Mg", 0.9279, 0.7714, 0.5853], ["O", 0.7984, 0.2514, 0.5456], ["O", 0.5347, 0.6787, 0.7187], ["Mg", 0.7967, 0.2181, 0.8128], ["Mg", 0.0854, 0.3925, 0.314], ["O", 0.5755, 0.6233, 0.3363], ["Mg", 0.7091, 0.6907, 0.279], ["O", 0.9368, 0.2795, 0.4425], ["Mg", 0.2945, 0.9003, 0.2291], ["O", 0.0121, 0.5142, 0.352], ["La", 0.4396, 0.2242, 0.477], ["O", 0.2364, 0.6341, 0.4303], ["Mg", 0.9203, 0.9822, 0.6609], ["O", 0.5842, 0.8971, 0.5403], ["Mg", 0.9688, 0.1297, 0.4078], ["O", 0.1093, 0.149, 0.6536], ["La", 0.7972, 0.5079, 0.7143], ["O", 0.934, 0.1822, 0.8505], ["Mg", 0.8892, 0.0481, 0.3095], ["O", 0.8158, 0.5961, 0.2891], ["O", 0.3175, 0.7343, 0.2551], ["O", 0.0025, 0.4288, 0.2528], ["La", 0.2383, 0.7393, 0.3454], ["O", 0.1362, 0.8658, 0.6049], ["O", 0.3977, 0.842, 0.6527], ["O", 0.1029, 0.3825, 0.711], ["O", 0.0599, 0.2103, 0.3363], ["La", 0.2876, 0.6117, 0.6941], ["O", 0.3302, 0.3205, 0.7375], ["Mg", 0.4264, 0.7793, 0.5868], ["La", 0.3832, 0.2763, 0.6572], ["O", 0.8583, 0.8051, 0.6988], ["Mg", 0.1306, 0.6065, 0.224], ["O", 0.3304, 0.0187, 0.8002], ["O", 0.3226, 0.0767, 0.2624], ["O", 0.7757, 0.3227, 0.6589], ["O", 0.271, 0.6463, 0.7835], ["O", 0.5187, 0.8485, 0.3276], ["Mg", 0.6143, 0.0854, 0.5497], ["La", 0.4704, 0.5293, 0.7949], ["O", 0.6979, 0.3079, 0.3343], ["La", 0.1255, 0.1105, 0.5636], ["O", 0.9671, 0.784, 0.5127], ["Mg", 0.1626, 0.8392, 0.5325], ["O", 0.8676, 0.4186, 0.7907], ["O", 0.6778, 0.4128, 0.4608], ["La", 0.2501, 0.1042, 0.3464], ["O", 0.2888, 0.7686, 0.5356], ["La", 0.6058, 0.1029, 0.696], ["La", 0.1574, 0.5147, 0.5299], ["Mg", 0.919, 0.1916, 0.51], ["O", 0.3813, 0.9771, 0.388], ["Mg", 0.8565, 0.6872, 0.8349], ["O", 0.2753, 0.527, 0.3329], ["H", 0.7883, 0.1588, 0.251], ["H", 0.5582, 0.6989, 0.2021], ["H", 0.5501, 0.091, 0.2049], ["H", 0.3977, 0.1561, 0.2451], ["H", 0.9567, 0.2328, 0.8823], ["H", 0.8805, 0.7189, 0.9259], ["H", 0.7364, 0.8212, 0.8543], ["H", 0.7019, 0.2544, 0.8955]]}, "definitions": "The barrier for holes is the channel's valence edge less the insulator's, and that for electrons is the insulator's conduction edge less the channel's. By our own rule, the glass's valence edge passes over one filled level for every 20 anions, which in oxides usually puts it 0.2 to 0.7 eV under the highest, and with nitrogen can put it further. Its conduction edge passes over up to as many empty levels that are spread over fewer than ten atoms.", "run_times": ["r²SCAN and HSE06 on the channel in our DFT code, 2 runs (3 to 12 atoms): 8 to 30 s each on 16 vCPUs (AMD EPYC, Intel Xeon).", "melt, quench and vibrations of the glass with PET-MAD, 6 runs (110 atoms): 2,169 to 2,348 s each on 4 vCPUs (AMD EPYC).", "r²SCAN relaxation of the glass in our DFT code, 6 runs (110 atoms): 108 to 551 s each on 16 vCPUs (AMD EPYC).", "levels of the glass in our DFT code, once with HSE06 and twice with dielectric-dependent PBE0, 6 runs (110 atoms): 311 to 497 s each on 16 vCPUs (AMD EPYC).", "melt and quench of the film with PET-MAD, 16 runs (133 atoms): 768 to 2,721 s each on 4 vCPUs (AMD EPYC, Intel Xeon).", "relaxation of the sheet on the film with PET-MAD and D3, 16 runs (169 atoms): 259 to 857 s each on 4 vCPUs (AMD EPYC, Intel Xeon).", "r²SCAN+rVV10 relaxation of the stack in our DFT code, 16 runs (169 atoms): 80 to 221 s each on 16 vCPUs (AMD EPYC, Intel Xeon)."]}